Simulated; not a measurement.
{"formula": "Sc2Mg2Ag2AuZn", "space_group": "P-4m2", "property": "Mössbauer parameters", "of": {"nucleus": "197Au"}, "method": {"name": "r²SCAN", "program": "dft", "known_error": "Those of linear gold(I) were 11 to 38% too small, and those of square-planar gold(III) up to 1.9 mm/s off, most of all where the measured one is near zero."}, "notes": ["Spin–orbit coupling is left out, which can move the gradients at and beside Au. In our tests it moved some heavy elements' by next to nothing, and Bi's in Bi₂Se₃ by over half.", "The line was fitted to shifts from −1.47 to +2.45 mm/s, so one outside that range may be further off."], "caution": "Some of these results are doubtful; see the notes after them.", "structure": {"cell": {"a": 4.701, "c": 6.661}, "sites": [["Sc", "2g", 0, 0.5, 0.249], ["Mg", "2g", 0, 0.5, 0.7487], ["Ag", "1a", 0, 0, 0], ["Ag", "1c", 0.5, 0.5, 0.5], ["Au", "1b", 0.5, 0.5, 0], ["Zn", "1d", 0, 0, 0.5]], "relaxed_in": "r²SCAN", "starting_structure": "a calculated one from the Open Quantum Materials Database"}, "values": {"sites": {"Au": {"isomer_shift_mm_per_s": null, "quadrupole_splitting_mm_per_s": 0.08}}}, "ground_state": {"method": "r²SCAN", "program": "dft", "energy_above_hull_meV_per_atom": 15, "magnetic_order": "none"}, "notes_on_the_results": {"notes": ["The parameters are for atoms at rest. Velocities are for the γ ray of 77.3 keV. The splitting has the sign of eQVzz, for the ground level's tabulated quadrupole moment Q of +547 mb (Stone, IAEA, INDC(NDS)-0833, 2021).", "At Au the isomer shift comes out as +5.39 mm/s.", "At Au, a coarser mesh of k-points changes the quadrupole splitting by 0.05 mm/s.", "So its gradient, in 10²¹ V/m², isn't given as a value: Vzz = +0.80 along c and η = 0.", "By Löwdin's projections in the DFT code, Au's d orbitals hold 9.68 electrons, and dxy + dx²−y² − (dxz + dyz)/2 − dz² is 0.00, with z along the axis of Vzz. These counts move charge from anions to cations, so they compare only between sites with like neighbours, and to about 0.03 electron. A positive imbalance makes Vzz more positive, but uneven p orbitals, which aren't counted, often outweigh it.", "The isomer shift is against a source in Pt, from the density at the nucleus by a straight line that is fitted to the measured shifts of 12 sites. It misses those by nearly a fifth of their range, so the shift isn't given as a value."]}, "run_times": {"this_property": ["r²SCAN single point with electric field gradients (8 atoms, 2,592 k-points): 3.7 min on 4 vCPUs (Intel Xeon).", "r²SCAN single point with electric field gradients on a coarser k-mesh as a check (8 atoms, 1,280 k-points): 88 s on 4 vCPUs (Intel Xeon).", "r²SCAN single point (8 atoms, 640 k-points): 37 s on 4 vCPUs (AMD EPYC).", "Together these used 23 vCPU-minutes."]}}